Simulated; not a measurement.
{"property": "migration barrier of a dopant or an impurity", "host": "ZnSe", "host_structure": "zinc-blende", "guest": "Ca", "defect": "interstitial Ca", "charge": 2, "unpaired_electrons": 0, "choice_of_charge": "Only this charge was tried. It needn't be the stable one at a given Fermi level.", "definition": "The highest point of the lowest path that was found on which the guest can travel without end in at least one direction, counted from the defect's lowest form (a form is a relaxed local minimum), at a fixed charge and spin. As for diffusion in equilibrium, the path needn't pass through that form, though a guest that starts there has to get out of it first. The guest may take a host atom's site while that atom stays beside it (within 3.3 Å for the lowest form, unless the path has a lower one, and about 4.7 Å on the way, or 0.3 Å more in the larger cell). It leaves out the energy to form the defect, and any trapping at others.", "method": "Plane-wave PAW DFT in our DFT code, on the host's r²SCAN lattice, with the supercell fixed and all atoms free. Forms were relaxed from many starts and joined by climbing-image elastic bands, in r²SCAN at 420 eV, in 64 sites with 2×2×2 k-points. The search then went on from its low forms and hops in 128 sites with one mean-value k-point. In all it took 44 relaxations and 19 bands in r²SCAN. r²SCAN's barrier is from single points on the deciding structures, at 520 eV with 2×2×2 k-points. HSE06's adds to each of those the change from r²SCAN to HSE06 in the 64-site cell, where both relaxed the forms and the bands. HSE06 had no search of its own. The barrier has no spin polarisation. Single points at 420 eV, with the searches' k-points, then tested the lowest form and the highest saddle against r²SCAN's triplet and, if that lay under 2.5 eV above, against a start with opposite spins. Warnings about magnetism can come from those. A charged cell has a uniform background, and no correction, which would nearly cancel in a barrier. There is no zero-point, thermal, spin–orbit or added dispersion term.", "known_errors": "Against measured barriers of interstitials, r²SCAN missed 13 in covalent semiconductors, mostly silicon, by 0.11 eV on average (at worst 0.75 too low); 5 of H, Li and He in TiO₂, SnO₂ and In₂O₃ by 0.42 eV on average (at worst 1.15 too low); and 10 loosely measured ones, most in nitrides, by 0.43 eV on average (at worst 1.15 too low). HSE06 did about as well. None was of a halogen or in HfO₂, ZrO₂ or Al₂O₃, and a measured barrier can include trapping or be along a harder direction. The search can miss a lower form or path. A second one, with other random starts and twice the effort, moved 3 of 97 barriers by over 0.1 eV. VASP, on the same structures, came within 0.02 eV of 18 r²SCAN barriers of closed-shell defects in hosts with a gap, on average, and 0.11 at worst.", "migration_barrier_eV": {"r2SCAN": 1.09, "HSE06": 1.08}, "r2SCAN_barrier_is_for_travel": "in all three dimensions", "directions": {"about": "These are r²SCAN's as relaxed, and those by extent count from form A. Directions and planes are in the conventional cell, and stand for their equivalents, which together may span more dimensions than one path does. All but the lowest had a lighter search, and so are upper bounds.", "r2SCAN_barriers_by_extent_of_travel_eV": {"in all three dimensions": 1.07}}, "path": {"about": "Structures and energies here are r²SCAN's as relaxed, before the final single points, and energies count from form A. A letter stands for all of a form's copies by symmetry, and a hop may be taken either way. Up to five of the lowest forms are listed, with those on the path. Other atoms than those named may lie well off their sites.", "forms": {"A": {"r2SCAN_energy_eV": 0.0, "is": "Ca between the sites. Nearest to the guest are 4 Zn at 2.79 to 2.80 Å and 6 Se at 2.85 Å."}, "B": {"r2SCAN_energy_eV": 0.54, "is": "Ca between the sites. Nearest to the guest are 4 Se at 2.61 to 2.62 Å and 6 Zn at 3.06 Å."}, "C": {"r2SCAN_energy_eV": 1.07, "is": "Ca 0.7 Å from a site of Zn, with a displaced Zn atom 2.9 Å from it. Nearest to the guest are 4 Se at 2.62 to 2.82 Å and 1 Zn at 2.92 Å."}}, "hops": [{"hop": 1, "between": ["A", "B"], "largest_moves": "Ca by 2.5 Å", "r2SCAN_energies_along_it_eV": [0.0, 0.11, 0.27, 0.65, 1.07, 0.89, 0.74, 0.59, 0.54], "is_the_highest": true}], "a_sequence_of_hops_that_repeats": [1, 1], "at_the_highest_saddle": "Nearest to the guest are 3 Se at 2.64 to 2.66 Å, 3 Zn at 3.01 to 3.02 Å and 1 Se at 3.26 Å.", "in_HSE06": "Its value is from another path than this one, which comes close in r²SCAN."}, "r2SCAN_as_relaxed_by_sites_in_the_supercell_eV": {"64": 1.1, "128": 1.07, "64, for the larger cell's form and saddle": 1.13}, "structures": {"about": "The cells are the host's r²SCAN ones. The atoms are those within 4.5 Å of the guest, in Å from it, as r²SCAN relaxed them. The saddle needn't lie beside the lowest form.", "space_group": "F-43m (216)", "conventional_cell_ang": [[5.666, 0.0, 0.0], [0.0, 5.666, 0.0], [0.0, 0.0, 5.666]], "supercell_ang": [[0.0, 11.332, 11.332], [11.332, 0.0, 11.332], [11.332, 11.332, 0.0]], "lowest_form": ["Ca 0.00 0.00 0.00", "Zn 1.61 1.62 1.60", "Zn 1.60 -1.62 -1.62", "Zn -1.62 1.60 -1.62", "Zn -1.62 -1.60 1.62", "Se 0.00 0.00 2.85", "Se 2.85 0.00 0.00", "Se 0.00 -2.85 0.00", "Se 0.00 2.85 0.00", "Se -2.85 0.00 0.00", "Se 0.00 0.00 -2.85"], "highest_saddle": ["Ca 0.00 0.00 0.00", "Se -0.93 -0.96 -2.27", "Se 2.27 -0.88 1.04", "Se -0.93 2.28 1.01", "Zn 1.10 0.38 2.77", "Zn 0.27 -2.76 -1.16", "Zn -2.76 1.21 -0.21", "Se 1.90 1.91 -1.85", "Zn 0.60 0.55 -3.50", "Zn 3.53 0.61 -0.48", "Zn 0.55 3.55 -0.54", "Se -0.79 -3.62 0.81", "Se -3.63 -0.75 0.85", "Zn -2.20 -2.18 2.26", "Se -0.77 -0.78 3.71"]}, "warnings_in_any_run_including_those_set_aside": {"cutoff_below_recommended": "The cutoff of 420 eV is below the recommended 500 eV.", "neb_end_point": "The last end point has a residual force of 0.0519 eV/Å, so the barrier from this end point is underestimated.", "lost_moment": "An atom or the cell lost its initial magnetic moment."}, "run_times": ["a first look at one charge, with several r²SCAN relaxations side by side, in our DFT code (65 atoms): 804 s on 16 vCPUs (AMD EPYC).", "a stretch of the search, which is many r²SCAN relaxations and elastic bands, in our DFT code, 3 runs (65 to 129 atoms): 1,321 to 6,319 s each on 16 vCPUs (AMD EPYC).", "r²SCAN single point, in our DFT code, 2 runs (65 atoms): 74 to 75 s each on 16 vCPUs (AMD EPYC).", "r²SCAN single point, at the higher cutoff and on the finer mesh, in our DFT code, 3 runs (129 atoms): 180 to 204 s each on 16 vCPUs (AMD EPYC).", "relaxations in r²SCAN and then in HSE06, in our DFT code (65 atoms): 311 s on 16 vCPUs (AMD EPYC).", "elastic bands in r²SCAN and then in HSE06, with their ends' relaxations, in our DFT code, 2 runs (65 atoms): 1,525 to 1,577 s each on 16 vCPUs (AMD EPYC).", "HSE06 single point, in our DFT code (65 atoms): 266 s on 16 vCPUs (AMD EPYC).", "r²SCAN single points that test a closed shell against spin-polarised states, in our DFT code, 2 runs (65 to 129 atoms): 158 to 247 s each on 16 vCPUs (AMD EPYC).", "r²SCAN and HSE06 single points that test a closed shell against spin-polarised states, in our DFT code (65 atoms): 1,110 s on 16 vCPUs (AMD EPYC)."]}